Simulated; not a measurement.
{"formula": "MgHgSi2As4", "space_group": "I-4", "property": "electric field gradients and quadrupole couplings", "method": {"name": "r²SCAN", "program": "dft", "known_error": "These runs use's own PAW data, which differ from the ground state's."}, "notes": ["The gradients are for atoms at rest. Vzz is the tensor's principal value of largest size. A coupling is the size of eQVzz/h, for the isotope's tabulated quadrupole moment Q (Stone, IAEA, INDC(NDS)-0833, 2021). A site's number counts its element's sites in the structure's order.", "Spin–orbit coupling is left out, which can move the gradients at and beside Hg. In our tests it moved some heavy elements' by next to nothing, and Bi's in Bi₂Se₃ by over half.", "We haven't compared a gradient at Hg with measurement, so the known error doesn't cover it."], "caution": "The crystal's structure or ground state is in some doubt; see the notes after the results.", "structure": {"cell": {"a": 5.901, "c": 10.878}, "sites": [["Mg", "2a", 0, 0, 0], ["Hg", "2c", 0, 0.5, 0.25], ["Si", "2b", 0, 0, 0.5], ["Si", "2d", 0, 0.5, 0.75], ["As", "8g", 0.2115, 0.2543, 0.6225]], "relaxed_in": "r²SCAN", "starting_structure": "a calculated one from the Open Quantum Materials Database"}, "values": {"sites": {"Mg": {"Vzz_1e21_V_per_m2": 1.23, "asymmetry": 0.0, "isotope": "25Mg", "quadrupole_coupling_size_MHz": 5.93, "highest_NQR_line_MHz": 1.78}, "Hg": {"Vzz_1e21_V_per_m2": 10.6, "asymmetry": 0.0, "Vzz_axis": "along c", "isotope": "201Hg", "quadrupole_coupling_size_MHz": 99.5, "highest_NQR_line_MHz": 49.8}, "Si1": {"Vzz_1e21_V_per_m2": 0.22, "asymmetry": 0.0}, "Si2": {"Vzz_1e21_V_per_m2": -0.07, "asymmetry": 0.0}, "As": {"Vzz_1e21_V_per_m2": -15.8, "asymmetry": 0.56, "isotope": "75As", "quadrupole_coupling_size_MHz": 119, "highest_NQR_line_MHz": 62.3}}}, "ground_state": {"method": "r²SCAN", "program": "dft", "energy_above_hull_meV_per_atom": 17, "magnetic_order": "none"}, "notes_on_the_results": {"notes": ["The remaining notes are on the crystal's structure and ground state.", "Without spin–orbit coupling, a narrow gap in r²SCAN of a compound of Sb, Te, Hg or Tl can be too wide as well as too narrow."]}, "run_times": {"this_property": ["r²SCAN single point with electric field gradients (8 atoms, 200 k-points): 31 s on 4 vCPUs (Intel Xeon)."]}}